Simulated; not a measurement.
{"formula": "MnPdAu2", "space_group": "I-4m2", "property": "relaxed structure and formation energy", "method": {"name": "r²SCAN", "program": "our DFT code", "known_error": "On magnetic metals in our tests, it missed measured formation enthalpies by 0.08 eV per atom and volumes by 2% on average. Its competing phases and elements may have used any of our builds. Put on one zero, their energies agreed within 0.13 meV per atom in nine of ten, but about one magnetic run in fifty ended in another state."}, "notes": ["A learned potential took the relaxation's first steps, and DFT finished it. No distortion of lower symmetry was looked for, except any that an order of spins or orbitals brings, so the crystal may be unstable against one.", "The values with spin–orbit coupling rest on a further run, with no atom moved and the spins started along c. All the others leave it out. In our tests on six compounds, our DFT code and VASP differed by 0.01 eV per atom on average in the coupling's effect on the formation energy.", "The hull is built from a list of measured and predicted phases of these elements, in the same method. Most of those were relaxed by a learned potential and then loosely by DFT, which in a few left the potential's cell as it was.", "In our tests the cohesive energies of 22 transition metals missed by 0.4 eV per atom on average, and a compound carries its elements' errors in proportion.", "The states at the Fermi level are averaged over about 0.1 eV.", "A label such as Au1 counts that element's sites, in the structure's order.", "The formation energy is relative to antiferromagnetic δ-Mn (lower in r²SCAN than its usual form), fcc Pd (ferromagnetic in r²SCAN, unlike the real metal; the moments lower that metal by about 10 meV per Pd atom) and fcc Au.", "Our list of phases has no other structure of this formula, so none was compared.", "r²SCAN can give a metal moments that are too large, or that the real one lacks, and can choose the wrong order."], "caution": "Some of these results are doubtful; see the notes after them.", "structure": {"cell": {"a": 4.01, "c": 8.043}, "sites": [["Mn", "2a", 0, 0, 0], ["Pd", "2c", 0, 0.5, 0.25], ["Au", "2b", 0, 0, 0.5], ["Au", "2d", 0, 0.5, 0.75]], "relaxed_in": "r²SCAN", "before_relaxation": {"source": "a calculated one from the Open Quantum Materials Database", "space_group": "I-4m2", "cell": {"a": 4.019, "c": 8.145}, "sites": [["Mn", "2a", 0, 0, 0], ["Pd", "2c", 0, 0.5, 0.25], ["Au", "2b", 0, 0, 0.5], ["Au", "2d", 0, 0.5, 0.75]]}}, "values": {"formation_energy_eV_per_atom": -0.345, "energy_above_hull_meV_per_atom": 0, "cohesive_energy_eV_per_atom": 3.89, "band_gap_eV": 0.0, "states_at_fermi_level_per_eV_per_atom": 0.27, "unenhanced_sommerfeld_coefficient_mJ_per_K2_per_mol_of_atoms": 0.65, "density_g_per_cm3": 14.26, "volume_Å3_per_atom": 16.17, "magnetic_order": "ferromagnetic", "kind_of_order_is_decided_in_this_method": false, "net_moment_μB_per_formula_unit": 4.53, "formation_energy_with_spin_orbit_eV_per_atom": -0.356, "band_gap_with_spin_orbit_eV": 0.0, "states_at_fermi_level_with_spin_orbit_per_eV_per_atom": 0.29, "dimensions_of_bonding": 3, "is_polar": false, "nearest_neighbours_Å": {"Mn–Au": 2.84, "Pd–Au": 2.84}, "neighbours": {"Mn": "8 Au at 2.84 Å and 4 Pd at 2.84 Å [cuboctahedron]", "Pd": "8 Au at 2.84 Å and 4 Mn at 2.84 Å [cuboctahedron]", "Au1": "4 Mn at 2.84 Å, 4 Pd at 2.84 Å and 4 Au at 2.84 Å [cuboctahedron]", "Au2": "4 Pd at 2.84 Å, 4 Mn at 2.84 Å and 4 Au at 2.84 Å [cuboctahedron]"}, "lowest_mixture_of_other_formulas": [{"formula": "Mn2Pd3Au3", "space_group": "Cmmm", "share_of_atoms": 0.667, "formation_energy_eV_per_atom": -0.396, "structure_is_from": "our own calculations"}, {"formula": "MnAu4", "space_group": "I4/m", "share_of_atoms": 0.208, "formation_energy_eV_per_atom": -0.199, "structure_is_from": "the Materials Project"}, {"formula": "MnAu2", "space_group": "I4/mmm", "share_of_atoms": 0.125, "formation_energy_eV_per_atom": -0.299, "structure_is_from": "the Materials Project"}], "energy_above_that_mixture_meV_per_atom": -2}, "notes_on_the_results": {"notes": ["The relaxed crystal is itself among the listed phases, one from OQMD.", "The magnetic order is undecided, since the lowest states are too close to rank with confidence."]}, "run_times": {"relaxation_and_ground_state": ["The learned potential PET-OMat, first guess at the structure, which DFT may not use (4 atoms): 7 s on 4 vCPUs (Intel Xeon).", "Our DFT code, r²SCAN single point, 7 runs (spin-polarised): from 8 s (4 atoms, 128 k-points) to 26 s (8 atoms, 432 k-points, light settings) on 4 vCPUs (AMD EPYC), summing to 1.7 min.", "Our DFT code, r²SCAN single point, 4 runs (spin-polarised): from 15 s (8 atoms, 500 k-points, light settings) to 25 s (16 atoms, 256 k-points, light settings) on 16 vCPUs (AMD EPYC), summing to 81 s.", "Our DFT code, r²SCAN relaxation (4 atoms, 600 k-points, spin-polarised, 4 steps): 16 s on 4 vCPUs (AMD EPYC).", "Our DFT code, r²SCAN relaxation, 2 runs (spin-polarised): 12 s (8 atoms, 294 k-points, 5 steps) and 27 s (4 atoms, 3,456 k-points, 4 steps) on 16 vCPUs (AMD EPYC).", "Our DFT code, r²SCAN single point with band energies (4 atoms, 3,456 k-points, bands at 278 k-points, spin-polarised): 20 s on 16 vCPUs (AMD EPYC).", "Our DFT code, r²SCAN single point with density of states (4 atoms, 2,000 k-points, spin-polarised): 39 s on 4 vCPUs (AMD EPYC).", "Our DFT code, r²SCAN+SOC single point with density of states (4 atoms, 2,000 k-points): 33 s on 16 vCPUs (AMD EPYC).", "Together these used 57 vCPU-minutes."]}}